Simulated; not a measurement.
{"formula": "Sc3IrO", "space_group": "Pm-3m", "property": "Mössbauer parameters", "of": {"nucleus": "193Ir"}, "method": {"name": "r²SCAN", "program": "dft", "known_error": "In our tests its isomer shifts missed 7 measured ones by 0.12 mm/s on average, of a range of 2.5, but none was in an alloy."}, "notes": ["The parameters are for atoms at rest. They are calculated with harder PAW data than usual. Velocities are for the γ ray of 73 keV.", "The isomer shift is against Ir metal, from the density at the nucleus by a straight line that is fitted to the measured shifts of 7 sites. So few sites make the known error itself unsure, and five of them are complex ions, which we calculated in salts of our own choice.", "The values leave out spin–orbit coupling."], "caution": "The crystal's structure or ground state is in some doubt; see the notes after the results.", "values": {"sites": {"Ir": {"isomer_shift_mm_per_s": 1.16, "quadrupole_splitting_mm_per_s": 0}}}, "structure": {"cell": {"a": 4.291}, "sites": [["Sc", "3c", 0, 0.5, 0.5], ["Ir", "1a", 0, 0, 0], ["O", "1b", 0.5, 0.5, 0.5]], "relaxed_in": "r²SCAN", "starting_structure": "a calculated one from the Alexandria database"}, "ground_state": {"method": "r²SCAN", "program": "dft", "energy_above_hull_meV_per_atom": 116, "magnetic_order": "none"}, "notes_on_the_results": {"notes": ["By Löwdin's projections, Ir's d orbitals hold 8.14 electrons. These counts move charge from anions to cations, so they compare only between sites with like neighbours, and to about 0.03 electron.", "The remaining notes are on the crystal's structure and ground state.", "Another structure of this formula, one built by analogy with a form of Sc₃AuO, in space group R-3c, lies 98 meV per atom below the crystal."]}, "run_times": {"this_property": ["r²SCAN single point with electric field gradients, 2 runs (5 atoms, 800 eV cutoff): 19 s (2,916 k-points) and 28 s (5,324 k-points) on 4 vCPUs (AMD EPYC).", "r²SCAN single point (5 atoms, 1,024 k-points): 5 s on 4 vCPUs (AMD EPYC).", "Together these used 3.5 vCPU-minutes."]}}